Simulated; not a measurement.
{"formula": "BaCuPdF6", "space_group": "C2", "property": "refractive index and optical absorption", "method": {"name": "r²SCAN by independent particles, moved to HSE06's gap, without excitons, local fields, phonons or spin–orbit coupling", "program": "dft", "known_error": "We have no test on magnets, and in our tests on 54 other crystals with direct gaps over 1.2 eV, it missed the refractive index measured below the gap by 3% on average."}, "notes": ["The onsets share the error of HSE06's gap. In our tests on 44 magnetic insulators of 3d metals, HSE06 missed the measured gap, mostly an edge of absorption, by 0.7 eV on average, and was usually too wide.", "Coordinates of k are in the reciprocal axes of the conventional cell.", "The remaining notes are on the crystal's structure and ground state.", "r²SCAN can choose the wrong magnetic order, or give one to a crystal that really has none."], "caution": "Some of these results are doubtful; see the notes after them.", "values": {"refractive_index_at_long_wavelengths": 1.51, "electronic_permittivity": 2.29, "refractive_index_at_589_nm": 1.53, "refractive_index_at_589_nm_by_polarisation": {"at 28° from c": 1.5, "at 30° from a": 1.54, "along b": 1.55}, "birefringence_at_long_wavelengths": 0.043, "birefringence_at_589_nm": 0.048, "abbe_number": 57, "onset_of_direct_absorption_at_1_per_μm_eV": 4.42, "onset_above_band_gap_eV": 0.32, "onset_of_direct_absorption_at_10_per_μm_eV": 4.85, "direct_absorption_at_589_nm_per_μm": 0, "efficiency_of_an_ideal_solar_cell_0.5_μm_thick_by_direct_absorption_percent": 0.0}, "structure": {"cell": {"a": 5.719, "b": 9.299, "c": 5.575, "beta": 92.77}, "sites": [["Ba", "2a", 0, 0, 0], ["Cu", "2b", 0, 0.3218, 0.5], ["Pd", "2b", 0, 0.6607, 0.5], ["F", "4c", 0.1359, 0.4721, 0.6994], ["F", "4c", 0.1705, 0.1777, 0.6841], ["F", "4c", 0.1854, 0.8055, 0.739]], "relaxed_in": "r²SCAN", "starting_structure": "a calculated one from the Alexandria database"}, "ground_state": {"method": "r²SCAN", "program": "dft", "energy_above_hull_meV_per_atom": 55, "magnetic_order": "ferrimagnetic", "kind_of_order_is_decided_in_this_method": false}, "notes_on_the_results": {"notes": ["Every transition is moved up by 2.97 eV, which makes the least direct gap 4.40 eV, as in HSE06. The band gap in HSE06 is 4.10 eV, and without a phonon or the flip of a spin nothing is absorbed between the two.", "The transition across r²SCAN's least direct gap, at a point near k = (0, 0.74, 0.5), is forbidden or nearly so: its Kane energy 2|p|²/m is under 0.01 eV. No transition at that point up to 3.0 eV higher has a mean Kane energy of 1 eV.", "Some polarisation reaches 1 per μm at 4.40 eV, but from 4.55 to 4.78 eV none does, and only at 4.85 eV do they all. The first polarisation lies at 13° from a and the last at 19° from a, 6° apart. In between, the strongest absorption falls back to 0.00 per μm, at 4.67 eV.", "Up to 11 eV, the mean ε₂, smoothed by 0.1 eV, has 6 peaks, of which the lowest in energy and the most prominent are 0.41 at 4.9 eV, 0.32 at 6.6 eV, 3.1 at 8.4 eV and 1.2 at 9.6 eV.", "The shift exceeds the gap that it corrects, so the strength of the absorption near the edge is uncertain. Where that absorption is strong, the index is uncertain too, even at long wavelengths. In a magnet one shift for all transitions is crude, and those within an ion's own shell, which colour many such crystals, are missing.", "A weaker band lies below the main absorption, and the onset at 1 per μm may be either's.", "The remaining notes are on the crystal's structure and ground state.", "The magnetic order is undecided, since the lowest states are too close to rank with confidence.", "Without a U, the gap in r²SCAN of a compound with moments on an open d shell can be several times too narrow."]}, "run_times": {"this_property": ["HSE06 single point with band energies (9 atoms, 63 k-points, bands at 9 k-points, spin-polarised): 43 s on 16 vCPUs (AMD EPYC).", "r²SCAN single point with independent-particle optics (9 atoms, 256 k-points, 86 bands, k·p interpolation between the k-points, spin-polarised): 43 s on 16 vCPUs (AMD EPYC).", "r²SCAN single point with independent-particle optics (9 atoms, 256 k-points, 1 k-point for the optics, 23 empty bands, spin-polarised): 40 s on 16 vCPUs (AMD EPYC).", "Together these used 34 vCPU-minutes."]}}